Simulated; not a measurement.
{"formula": "CuCr2S4", "space_group": "Fd-3m", "property": "surface energy and work function", "of": {"face": "(1 0 0)", "terminations": ["Cr2S4, with Cu at 1.23 Å beneath it as cut", "Cu, with Cr2S4 at 1.23 Å beneath it as cut"]}, "method": {"name": "r²SCAN on a slab", "program": "dft", "known_error": "In our r²SCAN tests on four faces of Fe and Ni, work functions were 0.25 to 1.0 eV too low, and Fe's mean surface energy matched measurement; other magnets' are untested."}, "notes": ["The slab was started in the crystal's magnetic order, and no other was tried at the face.", "The surface stress is rough: in our test on one face of a metal, it went from 0.8 to 1.9 N/m with the mesh and the thickness.", "The moments are sizes, for each element's outermost atoms, however deep those lie. Each is within a sphere whose radius is about 0.4 of its atom's shortest bond, so a change in that bond at the face changes the value by that alone.", "The cut breaks 8.3 Cr–S (2.39 Å) and 4.1 Cu–S (2.25 Å) bonds per nm², for the two new faces together.", "The slab's two sides differ, so its energy and stress are their means, and any pair of numbers is in the order of the terminations.", "The slab is bare and stoichiometric. A learned potential (PET-OMat) chose its cut and starting positions, from which r²SCAN relaxed it, with its middle held. A reconstruction may have been missed, and no other thickness was tried.", "The remaining notes are on the crystal's structure and ground state.", "Without a U, r²SCAN can turn an insulating sulfide or selenide with moments into a metal, as r²SCAN did GaV₄S₈ in our tests, though most such metals had no gap in HSE06 either.", "r²SCAN can give a metal moments that are too large, or that the real one lacks, and can choose the wrong order."], "caution": "Some of these results are doubtful; see the notes after them.", "values": {"mean_surface_energy_J_per_m2": 0.77, "work_function_eV": [5.79, 5.59], "mean_tensile_surface_stress_averaged_over_directions_N_per_m": -0.2, "outer_atoms_move_out_from_slab_middle_A": [{"S": 0.01, "Cr": -0.28}, {"Cu": -1.8}], "moment_within_spheres_of_topmost_atoms_μB": [{"Cr": 2.43}, {"Cr": 2.51}], "their_moment_within_spheres_in_the_crystal_μB": [{"Cr": 2.68}, {"Cr": 2.68}]}, "structure": {"origin_choice": 2, "cell": {"a": 9.837}, "sites": [["Cu", "8a", 0.125, 0.125, 0.125], ["Cr", "16d", 0.5, 0.5, 0.5], ["S", "32e", 0.2573, 0.2573, 0.2573]], "relaxed_in": "r²SCAN", "starting_structure": "a measured one from the Crystallography Open Database", "slab": {"atoms": 42, "thickness_A": 14.8, "surface_cell": {"a": 6.96, "b": 6.96, "gamma": 90.0}}}, "ground_state": {"method": "r²SCAN", "program": "dft", "energy_above_hull_meV_per_atom": 0, "magnetic_order": "ferromagnetic"}, "notes_on_the_results": {"notes": ["Relaxing forms new Cu–S bonds of 2.49 Å in place of severed ones.", "It moves Cu atoms by up to 1.8 Å, so the values are of a face that has rearranged, and may no longer end as it was cut."]}, "run_times": {"this_property": ["The learned potential PET-OMat, first guess at the structure, which DFT may not use (14 atoms): 8 s on 4 vCPUs (AMD EPYC).", "The learned potential PET-OMat, screening and relaxations of candidate slabs, 4 runs: from 85 s (at most 96 atoms, 1 face) to 4.3 min (at most 96 atoms, 7 faces) on 16 vCPUs (AMD EPYC), summing to 11 min.", "r²SCAN relaxation in a fixed cell, 4 runs (spin-polarised, cell with vacuum): from 52 s (28 atoms, 36 k-points, 4 steps) to 2.0 min (56 atoms, 18 k-points, 5 steps) on 16 vCPUs (AMD EPYC), summing to 6.4 min.", "r²SCAN single point, 8 runs (spin-polarised): from 32 s (14 atoms, 768 k-points) to 2.7 min (42 atoms, 48 k-points, cell with vacuum) on 16 vCPUs (AMD EPYC), summing to 14 min.", "Together these used 8.2 vCPU-hours.", "These runs were for 4 cuts of its faces together."]}}